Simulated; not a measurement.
{"formula": "KFe(SO4)2·H2O", "space_group": "P2_1/m", "property": "altermagnetism and spin splitting", "method": {"name": "r²SCAN+U (U = 2.5 eV on Fe)", "program": "dft", "known_error": "Its classing of a given order agreed with a second analysis for all 137 antiferromagnets in our tests, so it is as sure as the calculated order and structure."}, "notes": ["These values belong to the calculated collinear order, which may well not be the real one, and another order would have others.", "In the calculated order, spins are opposed in half of the Fe–Fe pairs at 4.78 Å and in all at 5.15 Å. The real crystal's pattern can be another.", "The remaining notes are on the crystal's structure and ground state.", "In our tests on oxides, the gap in r²SCAN with a U missed measured ones by 0.5 eV on average, and was about as often too wide as too narrow.", "r²SCAN+U can choose the wrong magnetic order, or give one to a crystal that really has none."], "values": {"is_altermagnet": false, "largest_spin_moment_within_a_sphere_μB": 4.04}, "structure": {"cell": {"a": 7.928, "b": 5.149, "c": 9.082, "beta": 102.76}, "sites": [["K", "2e", 0.0758, 0.25, 0.2151], ["Fe", "2e", 0.5892, 0.25, 0.2255], ["H", "4f", 0.3279, 0.596, 0.5001], ["S", "2e", 0.163, 0.25, 0.6553], ["S", "2e", 0.6567, 0.25, 0.8819], ["O", "2e", 0.2402, 0.25, 0.5226], ["O", "2e", 0.5604, 0.25, 0.0042], ["O", "2e", 0.6096, 0.25, 0.4542], ["O", "2e", 0.8426, 0.25, 0.9362], ["O", "2e", 0.9757, 0.25, 0.6216], ["O", "4f", 0.226, 0.0164, 0.7519], ["O", "4f", 0.3973, 0.5158, 0.2142]], "relaxed_in": "r²SCAN+U (U = 2.5 eV on Fe)", "starting_structure": "a measured one from the Crystallography Open Database"}, "ground_state": {"method": "r²SCAN+U", "program": "dft", "energy_above_hull_meV_per_atom": 0, "magnetic_order": "antiferromagnetic"}, "notes_on_the_results": {"notes": ["It isn't an altermagnet, since a translation takes one spin's atoms to the other's, which makes the two spins' bands the same at every k-point. None of the orders that were searched is one."]}}